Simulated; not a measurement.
{"formula": "Mn3Pd4Pt", "space_group": "Cmmm", "property": "Bader charges", "method": {"name": "r²SCAN, with Bader's analysis of the density", "program": "our DFT code", "known_error": "In our tests on over 100 crystals, our DFT code's and VASP's mean charges of an element differed by 0.01 e in the median, and by about 0.3 e at most, in perchlorates, where our DFT code's match a calculation with all the electrons."}, "notes": ["Sites are numbered by element in the order of the structure's list, and are given only where an element's atoms differ by 0.05 e or more.", "A Bader charge is not an oxidation state: in a salt it's usually smaller, and in an alloy it also counts how the atoms share the space.", "Our own script averages the atoms' charges, and gives any maximum of the density on a bond between two like atoms of a non-metal or metalloid to those atoms.", "Electrons between the atoms, as in an electride, count as an atom's unless the density has a maximum there.", "The values leave out spin–orbit coupling.", "The remaining notes are on the crystal's structure and ground state.", "r²SCAN can give a metal moments that are too large, or that the real one lacks, and can choose the wrong order.", "r²SCAN's large moments on Mn made several metals' volumes over 5% too large in our tests."], "structure": {"cell": {"a": 7.506, "b": 7.924, "c": 3.998}, "sites": [["Mn", "2a", 0, 0, 0], ["Mn", "4j", 0, 0.2684, 0.5], ["Pd", "4e", 0.25, 0.25, 0], ["Pd", "4h", 0.2308, 0, 0.5], ["Pt", "2b", 0.5, 0, 0]], "relaxed_in": "r²SCAN", "starting_structure": "a calculated one from the Open Quantum Materials Database"}, "values": {"mean_charges_e": {"Mn": 0.89, "Pd": -0.5, "Pt": -0.69}, "charges_of_unlike_sites_e": {"Mn1": 0.84, "Mn2": 0.92, "Pd1": -0.47, "Pd2": -0.52}, "mean_basin_volumes_Å3": {"Mn": 11.1, "Pd": 16.8, "Pt": 18.4}}, "ground_state": {"method": "r²SCAN", "program": "our DFT code", "energy_above_hull_meV_per_atom": 27, "magnetic_order": "ferrimagnetic"}, "run_times": {"this_property": ["Our DFT code, r²SCAN single point with Bader charges (8 atoms, 800 k-points, spin-polarised): 40 s on 16 vCPUs (AMD EPYC)."]}}